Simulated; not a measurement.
{"formula": "Zr2Cr3Ir", "space_group": "Cmcm", "property": "plasma frequency and Fermi velocity", "method": {"name": "r²SCAN", "program": "The DFT code and BoltzTraP2 26.3.1", "known_error": "In our tests on 28 metals, its plasma frequencies missed the measured ones by 13% in the median and were mostly too high, most of all in the magnets Fe and FeSn, at 1.7 and 2.6 times the measured."}, "notes": ["BoltzTraP2 interpolated the bands from 1281 irreducible k-points. The sums over the Fermi surface are at 300 K, without spin–orbit coupling. The plasma frequency is Drude's, unscreened. All electrons are taken to have one mean free path λ, which isn't calculated. Correlations that make electrons heavier are left out.", "These are the figures of the magnetic order that is given, and can change much with that order.", "The remaining notes are on the crystal's structure and ground state.", "r²SCAN puts the magnetic metals Cr, Fe and Co too low in energy beside many of their compounds, so one that has been made can seem unstable, most of all where that element is among its competing phases.", "r²SCAN can give a metal moments that are too large, or that the real one lacks, and can choose the wrong order."], "caution": "The crystal's structure or ground state is in some doubt; see the notes after the results.", "structure": {"cell": {"a": 5.286, "b": 8.56, "c": 8.661}, "sites": [["Zr", "8f", 0, 0.3348, 0.0641], ["Cr", "4c", 0, 0.8264, 0.25], ["Cr", "8g", 0.248, 0.5859, 0.25], ["Ir", "4a", 0, 0, 0]], "relaxed_in": "r²SCAN", "starting_structure": "a calculated one, made by putting other elements into a structure from the Materials Project or the Crystallography Open Database and relaxing it with the learned potential PET-OMat"}, "values": {"plasma_frequency_eV": 2.49, "rms_fermi_velocity_1e5_m_per_s": 2.23, "resistivity_times_mean_free_path_1e-16_ohm_m2": 18.8, "lowest_plasma_frequency_eV": 2.32, "highest_plasma_frequency_eV": 2.64, "resistivity_times_mean_free_path_along_best_axis_1e-16_ohm_m2": 15.9, "resistivity_times_mean_free_path_along_worst_axis_1e-16_ohm_m2": 22.1, "spin_polarisation_of_current_percent": -3}, "ground_state": {"method": "r²SCAN", "program": "dft", "energy_above_hull_meV_per_atom": 115, "magnetic_order": "ferrimagnetic"}, "notes_on_the_results": {"notes": ["The plasma frequency is 2.64 eV along a, 2.50 along c and 2.32 along b, with a root mean square of 2.49.", "The resistivity times λ is 15.9 × 10⁻¹⁶ Ω m² along a, 19.4 along c and 22.1 along b, with a harmonic mean of 18.8.", "The mean plasma frequency is 1.73 eV for the majority spin and 1.79 eV for the minority spin, which add in squares. In these sums the two spins have 0.34 and 0.45 states per eV and atom, with root-mean-square velocities of 2.36 and 2.12 × 10⁵ m/s. With one relaxation time, the current's spin polarisation is 3%, in favour of the minority spin.", "The remaining notes are on the crystal's structure and ground state.", "The crystal's relaxation began in space group P6_3/mmc with 12 atoms in the primitive cell, and didn't keep that symmetry.", "A non-collinear magnetic order, of which none was calculated, is likely to be lower."]}, "run_times": {"this_property": ["r²SCAN single point with band energies, 9 runs (12 atoms, 500 k-points, spin-polarised): from 27 s (bands at 78 k-points) to 53 s (bands at 320 k-points) on 16 vCPUs (AMD EPYC), summing to 6.3 min.", "BoltzTraP2, band interpolation and Boltzmann transport, 4 runs (12 atoms): from 6 s (17 bands, 78 irreducible k-points) to 12 s (18 bands, 1,281 irreducible k-points) on 4 vCPUs (AMD EPYC), summing to 32 s.", "Together these used 1.7 vCPU-hours."]}}